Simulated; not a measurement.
{"formula": "BaSc4In5", "space_group": "P4/mmm", "property": "orbital make-up of the electronic states", "method": {"name": "r²SCAN, with Löwdin's projections of the states", "program": "our DFT code", "known_error": "In our tests on 61 crystals, our DFT code and VASP agreed within 0.05 eV on a centre and 1 point on a share nine times in ten, but another choice of orbitals often changes a share by 10 to 60% of itself, and typically moves a centre by 0.1 eV, or by 0.3 for an early metal's d and 0.7 for a metal's p."}, "notes": ["Our DFT code projects the states on free atoms' orbitals, made orthogonal by Löwdin's method, and our own script averages over energy, so counts and shares are approximate.", "A shell's centre is the mean energy of the middle 80% of its filled states, over all its element's atoms, and its marks are the means around their 10% and 90% points. Its count includes its share of the bonds, so a formally empty shell has one too.", "Energies are from the Fermi level, and states are counted down to −17 eV. A shell may have gaps between its marks, so its centre is a mean and needn't be a level. Weight in a distant band can pull a mark far out, and the centre too.", "Densities of states are of both spins, and are converged to about 5%, except beside narrow peaks and in dips. Those at the Fermi level are averaged over about 0.1 eV, so beside a steep edge they take in its tail.", "The rest of the states lies in shells that aren't named, such as most elements' outer s, or in no orbital, as between the atoms. Most metals' empty p shells aren't projected on, so their neighbours' counts and shares take in part of that weight.", "The empty d shell of Ba is projected on for the shares, and not for the counts.", "The d shells of Ba and Sc are wide enough to take in part of the neighbours' states, so their weight in the filled states and at the Fermi level can be too high.", "These states are calculated without spin–orbit coupling, which would split Ba 5p and In 5p."], "structure": {"cell": {"a": 3.663, "c": 18.592}, "sites": [["Ba", "1a", 0, 0, 0], ["Sc", "2g", 0, 0, 0.2266], ["Sc", "2g", 0, 0, 0.409], ["In", "1d", 0.5, 0.5, 0.5], ["In", "2h", 0.5, 0.5, 0.1373], ["In", "2h", 0.5, 0.5, 0.3182]], "relaxed_in": "r²SCAN", "starting_structure": "a calculated one from the Alexandria database"}, "values": {"filled_shells": {"Ba 5p": {"electrons_per_atom": 5.9, "centre_eV": -14.23, "lower_mark_eV": -15.0, "upper_mark_eV": -13.7}, "Sc 3d": {"electrons_per_atom": 1.9, "centre_eV": -1.65, "lower_mark_eV": -5.1, "upper_mark_eV": -0.2}, "In 5s": {"electrons_per_atom": 1.3, "centre_eV": -5.81, "lower_mark_eV": -7.7, "upper_mark_eV": -2.8}, "In 5p": {"electrons_per_atom": 2.5, "centre_eV": -2.42, "lower_mark_eV": -6.1, "upper_mark_eV": -0.7}}, "states_at_the_fermi_level_per_eV_per_atom": 0.63, "mean_states_per_eV_per_atom_in_ranges_from_the_fermi_level": {"−1.5 to 0 eV": 0.57, "−0.3 to 0 eV": 0.6, "0 to 0.3 eV": 0.69, "0 to 1.5 eV": 1.15}, "shares_at_the_fermi_level_percent": {"Sc 3d": 58, "In 5p": 20, "Ba 5d": 10, "In 5s": 4, "the rest": 7}, "states_at_the_fermi_level_per_eV_per_atom_of_its_element": {"Ba 5d": 0.66, "Sc 3d": 0.92, "In 5s": 0.054, "In 5p": 0.26}}, "ground_state": {"method": "r²SCAN", "program": "our DFT code", "energy_above_hull_meV_per_atom": 64, "magnetic_order": "none"}, "notes_on_the_results": {"notes": ["Within 1.5 eV of the Fermi level the density of states, per eV and atom and averaged over about 0.1 eV, is highest (1.51) at +0.65 eV. Within 1.5 eV of the Fermi level it is lowest (0.48) at −1.00 eV."]}, "run_times": {"this_property": ["Our DFT code, r²SCAN single point with density of states, 2 runs (10 atoms, 300 k-points, 1,296-point k-mesh for the density of states): 20 to 28 s each on 16 vCPUs (AMD EPYC).", "Of these, the runs added for the analysis of the shells (methods run: r²SCAN) used 5.3 vCPU-minutes.", "Of these, the runs added for the analysis of the Fermi level (methods run: r²SCAN) used 7.5 vCPU-minutes.", "A calculation may also rest on runs that weren't added for it."]}}